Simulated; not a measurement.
{"formula": "Zr2Ni", "space_group": "I4/mcm", "property": "a first look at the mean thermal expansion and, from orthorhombic up, each axis's", "method": {"name": "quasi-harmonic phonons in a learned potential, starting from the crystal as relaxed in r²SCAN", "program": "the learned potential PET-MAD", "settings": {"potential": "PET-MAD"}, "run_in": "PET-MAD", "by_quantity": ["bulk modulus: PET-MAD, Reuss's bound at 300 K, on a structure that the potential relaxed and DFT didn't", "Grüneisen parameter: PET-MAD, quasi-harmonic to first order, on a structure that the potential relaxed and DFT didn't, at 300 K", "heat capacity: PET-MAD, quasi-harmonic to first order, at constant pressure, on a structure that the potential relaxed and DFT didn't, at 300 K", "linear thermal expansion: PET-MAD, quasi-harmonic to first order, on a structure that the potential relaxed and DFT didn't, at 300 K; a mean over directions", "mean linear thermal expansion: PET-MAD, quasi-harmonic to first order, on a structure that the potential relaxed and DFT didn't; a mean over directions"], "in_general": "The potential, not DFT, relaxes the crystal, whose phonons are calculated with it pulled and pushed. Grüneisen's relation gives the expansion, at the volume of 0 K. A potential's phonons can change erratically with strain. Which axis expands most is often wrong. The potential gives the forces and stresses. Our own scripts relax the crystal and take its compliance and force constants by finite differences, phonopy interpolates those, and the scripts sum over the modes.", "caveats": ["This first-order formula was chosen here over the full quasi-harmonic one because it matched measured expansions better, and this crystal may have been among those compared."]}, "caution": "Some of these results are doubtful; see the notes after them.", "structure": {"cell": {"a": 6.472, "c": 5.245}, "sites": [["Zr", "8h", 0.1644, 0.6644, 0], ["Ni", "4a", 0, 0, 0.25]], "relaxed_in": "r²SCAN", "starting_structure": "a measured one from the Crystallography Open Database"}, "values": {"mean_linear_thermal_expansion_at_300_K_by_a_learned_potential_in_10⁻⁶/K": 8.5, "mean_linear_thermal_expansion_from_300_to_1000_K_by_a_learned_potential_in_10⁻⁶/K": 8.7, "mean_Grüneisen_parameter_at_300_K_by_a_learned_potential": 1.19, "thermal_pressure_coefficient_at_300_K_by_a_learned_potential_in_MPa/K": 2.56, "Reuss_bulk_modulus_at_300_K_by_a_learned_potential_in_GPa": "100.5 (and 100.8 at 0 K without vibrations)", "heat_capacity_at_constant_pressure_at_300_K_by_a_learned_potential_in_J/(K·mol_of_atoms)": 24.3, "thermal_expansion_along_a_at_300_K_by_a_learned_potential_in_10⁻⁶/K": 11.2, "thermal_expansion_along_b_at_300_K_by_a_learned_potential_in_10⁻⁶/K": 11.2, "thermal_expansion_along_c_at_300_K_by_a_learned_potential_in_10⁻⁶/K": 3.0}, "notes_on_the_results": {"notes": ["Thermal expansion, quasi-harmonic to first order, in the learned potential PET-MAD, which learned r²SCAN. The potential itself relaxed the crystal, to 18.54 Å³ per atom, and every value here is for that structure, which DFT didn't relax. The phonons are on a dense mesh, with the crystal pulled and pushed a little. The axes are those of its cell in I4/mcm, with a = 6.51 and c = 5.25 Å. The values along them are very unsure: the length of our pulls alone can part two equivalent directions by 10 × 10⁻⁶/K, as it did when hcp Zr was treated as orthorhombic. It leaves out electrons, spins, defects, melting and other changes of phase, and any anharmonicity beyond the modes' shift with strain.", "At 300 K the mean linear coefficient is 8.5 × 10⁻⁶/K: 11.2 across c and 3.0 along c. The mean coefficient is 6.4 at 100 K, 8.1 at 200 K, 8.6 at 400 K, 8.7 at 500 K, 8.7 at 700 K, 8.8 at 1000 K and 8.8 at 1300 K, and averages 8.7 from 300 to 1000 K. The modes and the stiffness are kept as at 0 K, so a real crystal's coefficient usually rises further when hot.", "At 300 K the coefficient is the mean Grüneisen parameter, 1.19, times the heat capacity, 2.15 J/(K cm³), over three times the bulk modulus, 100.7 GPa by Reuss's bound, all at the volume that zero-point motion gives at 0 K. The first two multiply to the thermal pressure coefficient, by which the pressure rises at fixed volume: 2.56 MPa/K.", "The lowest third of the modes, at 87 cm⁻¹ on average and with 86% of their kinetic energy on Zr, have a Grüneisen parameter of 1.12, and add 2.7 × 10⁻⁶/K to the mean coefficient. For the middle third (135 cm⁻¹, 71% on Zr) those are 0.89 and 2.1, and for the highest (171 cm⁻¹, 57% on Ni) 1.57 and 3.6.", "If the cell were held, the thermal pressure would grow by 2.96 across c and 1.96 along c, in MPa/K. The compliances that turn that into strain, at the volume of 0 K, are S₁₁ + S₁₂ = 5.38, S₁₃ = −2.40 and S₃₃ = 8.76 per TPa.", "Zero-point motion changes the static crystal's volume by +0.26%, and warming to 300 K by a further +0.57%. That takes the bulk modulus from the static crystal's 100.8 GPa to 100.5. The heat capacity at 300 K is 24.1 J/(K·mol of atoms) at constant volume, and 24.3 at constant pressure."], "on_the_method": {"caveats": ["The phonons are on a dense mesh, with the crystal pulled and pushed a little. The axes are those of its cell in I4/mcm, with a = 6.51 and c = 5.25 Å. The values along them are very unsure: the length of our pulls alone can part two equivalent directions by 10 × 10⁻⁶/K, as it did when hcp Zr was treated as orthorhombic. It leaves out electrons, spins, defects, melting and other changes of phase, and any anharmonicity beyond the modes' shift with strain."]}}, "run_times": {"this_calculation": ["The learned potential PET-MAD, relaxation (6 atoms): 14 s on 4 vCPUs (AMD EPYC).", "The learned potential PET-MAD, relaxation, and quasi-harmonic phonons in supercells (6-atom unit cell): 90 s on 4 vCPUs (AMD EPYC).", "Together these used 6.9 vCPU-minutes."]}}